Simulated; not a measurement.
{"formula": "Mo5Cr", "space_group": "Cmmm", "property": "magnetic ordering temperature, exchange couplings and magnons", "method": {"name": "r²SCAN linear response, with a classical Monte Carlo", "program": "The DFT code and UppASD 6.0.2"}, "notes": ["The spins are turned slightly, with all the electrons free to relax, and the energy is mapped on E = −Σ J e·e over pairs of unit vectors, so a positive J favours parallel spins.", "The Curie–Weiss temperature is much rougher than an ordering temperature, and can have the wrong sign where couplings compete.", "A coupling's neighbours are the number of such pairs that an atom of its first site has, on average.", "An element's sites are numbered as they come in the structure.", "The remaining notes are on the crystal's structure and ground state.", "r²SCAN puts the magnetic metals Cr, Fe and Co too low in energy beside many of their compounds, so one that has been made can seem unstable, most of all where that element is among its competing phases.", "r²SCAN can give a metal moments that are too large, or that the real one lacks, and can choose the wrong order."], "caution": "Some of these results are doubtful; see the notes after them.", "values": {"curie_temperature_K": 488, "mean_field_temperature_K": 538, "curie_weiss_temperature_K": 538, "model_keeps_the_order": true, "magnon_bandwidth_meV": 379, "mean_spins_by_hirshfeld_partitioning_μB": {"Cr": 1.15}, "chief_couplings": [{"pair": "Cr–Cr", "distance_Å": 3.12, "neighbours": 2, "J_meV": 17.7}, {"pair": "Cr–Cr", "distance_Å": 4.4, "neighbours": 2, "J_meV": 2.7}, {"pair": "Cr–Cr", "distance_Å": 5.39, "neighbours": 4, "J_meV": 8.0}, {"pair": "Cr–Cr", "distance_Å": 6.23, "neighbours": 2, "J_meV": 1.2}, {"pair": "Cr–Cr", "distance_Å": 7.61, "neighbours": 8, "J_meV": 3.1}, {"pair": "Cr–Cr", "distance_Å": 7.63, "neighbours": 4, "J_meV": 1.6}, {"pair": "Cr–Cr", "distance_Å": 10.78, "neighbours": 4, "J_meV": 1.3}]}, "structure": {"cell": {"a": 4.4, "b": 13.176, "c": 3.117}, "sites": [["Mo", "2a", 0, 0, 0], ["Mo", "4i", 0, 0.3357, 0], ["Mo", "4j", 0, 0.1648, 0.5], ["Cr", "2c", 0.5, 0, 0.5]], "relaxed_in": "r²SCAN", "starting_structure": "a calculated one from the Alexandria database"}, "ground_state": {"method": "r²SCAN", "program": "dft", "energy_above_hull_meV_per_atom": 85, "magnetic_order": "ferromagnetic"}, "notes_on_the_results": {"notes": ["In this calculation it is a metal. The moments on Mo1 (0.48 μB), Mo2 (0.36 μB) and Mo3 (0.18 μB) count as induced, and not as spins. Induced moments are by Hirshfeld's partitioning. The spins of Cr are given the atoms' own moments, by Hirshfeld's partitioning, since the DFT code's figure for the moment that turns with each is much smaller, or of the other sign. The magnons depend on that choice, and are rough.", "All of one atom's couplings add up to: Cr +139 meV. The model fades them out between 12 and 24 Å, and each sum is of the faded ones, though the chief couplings are given whole.", "In the model this order is stable against every small turn, so no spiral, canting or other order lies lower.", "Moments this small change their size as they turn, which the model leaves out, so the temperatures may be wrong by a factor of two or more.", "The magnons are from linear spin-wave theory without anisotropy, and the stiffness D of ħω = Dq² is 10400 meV Å². That is an exchange stiffness A of 14 pJ/m. The stiffness is for the crystal's own net moment, which is 0.27 times the sum of the model's spins. With the two so far apart, neither stiffness is given as a value. The higher magnons would be broadened by the electrons' spin flips. The model holds these small moments at a fixed size, so its magnons may be far off.", "The response is on a k-mesh of 972 points, with a smearing of 0.1 eV.", "A metal's distant couplings converge slowly. In our test on 142 metals of up to 16 atoms, by the force theorem, a k-mesh 1.5 times as fine, with the couplings faded out by 36 Å, changed the mean-field temperature by a median 1%. It changed those stiffnesses and magnon speeds that we would give as values by a median 3%, and one in ten by over 14%, and it reversed the order's stability against small turns in 9 of the metals."]}, "run_times": {"this_property": ["r²SCAN single point (6 atoms, 144 k-points, spin-polarised, light settings): 12 s on 4 vCPUs (Intel Xeon).", "r²SCAN single point with exchange couplings (6 atoms, 972 k-points, spin-polarised): 4.1 min on 8 vCPUs (Intel Xeon).", "UppASD, classical Heisenberg Monte Carlo temperature scan with the model's ground state and spin waves (1 spin and 325 couplings per cell, supercells of some thousands of spins): 5.8 min on 2 vCPUs (AMD EPYC).", "Together these used 46 vCPU-minutes."]}}